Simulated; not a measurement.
{"formula": "CaTi3O7", "space_group": "Pnma", "property": "electric field gradients and quadrupole couplings", "method": {"name": "r²SCAN", "program": "dft", "known_error": "In our tests on 74 crystals, 83 quadrupole couplings of various elements lay typically 10% from the measured ones, and within 25% four times in five, though small ones can be far off."}, "notes": ["The gradients are for atoms at rest. Vzz is the tensor's principal value of largest size. A coupling is the size of eQVzz/h, for the isotope's tabulated quadrupole moment Q (Stone, IAEA, INDC(NDS)-0833, 2021). A site's number counts its element's sites in the structure's order.", "The remaining notes are on the crystal's structure and ground state.", "In a wide-gap oxide of Ti, V, Nb, Ta, Mo or W, the gap in r²SCAN is typically 0 to 15% below the measured edge of absorption, by our tests."], "caution": "Some of these results are doubtful; see the notes after them.", "structure": {"cell": {"a": 10.282, "b": 10.553, "c": 5.375}, "sites": [["Ca", "4c", 0.0783, 0.25, 0.1924], ["Ti", "4c", 0.2939, 0.25, 0.7075], ["Ti", "8d", 0.1859, 0.5211, 0.7163], ["O", "4c", 0.4564, 0.25, 0.6892], ["O", "8d", 0.0314, 0.5667, 0.7351], ["O", "8d", 0.227, 0.1209, 0.4741], ["O", "8d", 0.2326, 0.1206, 0.9516]], "relaxed_in": "r²SCAN", "starting_structure": "a calculated one from the Materials Project"}, "values": {"sites": {"Ca": {"Vzz_1e21_V_per_m2": -3.38, "asymmetry": 0.44, "isotope": "43Ca", "quadrupole_coupling_size_MHz": 3.34, "highest_NQR_line_MHz": 0.701}, "Ti1": {"Vzz_1e21_V_per_m2": 1.78, "asymmetry": 0.91, "Vzz_axis": "at 80° to its shortest bond (to O)", "isotope": "49Ti", "quadrupole_coupling_size_MHz": 10.6, "highest_NQR_line_MHz": 2.07}, "Ti2": {"Vzz_1e21_V_per_m2": -3.83, "asymmetry": 0.73, "Vzz_axis": "at 22° to its shortest bond (to O)", "isotope": "49Ti", "quadrupole_coupling_size_MHz": 22.9, "highest_NQR_line_MHz": 4.63}, "O1": {"Vzz_1e21_V_per_m2": 0.78, "asymmetry": 0.28, "isotope": "17O", "quadrupole_coupling_size_MHz": 0.485, "highest_NQR_line_MHz": 0.143}, "O2": {"Vzz_1e21_V_per_m2": 1.13, "asymmetry": 0.25, "isotope": "17O", "quadrupole_coupling_size_MHz": 0.701, "highest_NQR_line_MHz": 0.208}, "O3": {"Vzz_1e21_V_per_m2": -2.48, "asymmetry": 0.25, "isotope": "17O", "quadrupole_coupling_size_MHz": 1.54, "highest_NQR_line_MHz": 0.455}, "O4": {"Vzz_1e21_V_per_m2": -2.2, "asymmetry": 0.39, "isotope": "17O", "quadrupole_coupling_size_MHz": 1.36, "highest_NQR_line_MHz": 0.396}}}, "ground_state": {"method": "r²SCAN", "program": "dft", "energy_above_hull_meV_per_atom": 92, "magnetic_order": "none"}, "notes_on_the_results": {"notes": ["Where the asymmetry is near 1, Vzz's sign and axis say little."]}, "run_times": {"this_property": ["r²SCAN single point with electric field gradients (44 atoms, 72 k-points): 20 s on 16 vCPUs (AMD EPYC)."]}}